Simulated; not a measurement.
{"formula": "ScTi3Ga3", "space_group": "P6_3/m", "property": "plasma frequency and Fermi velocity", "method": {"name": "r²SCAN", "program": "The DFT code and BoltzTraP2 26.3.1", "known_error": "In our tests on 28 metals, its plasma frequencies missed the measured ones by 13% in the median and were mostly too high, most of all in the magnets Fe and FeSn, at 1.7 and 2.6 times the measured."}, "notes": ["BoltzTraP2 interpolated the bands from 15867 irreducible k-points. The sums over the Fermi surface are at 300 K, without spin–orbit coupling. The plasma frequency is Drude's, unscreened. All electrons are taken to have one mean free path λ, which isn't calculated. Correlations that make electrons heavier are left out."], "values": {"plasma_frequency_eV": 1.82, "rms_fermi_velocity_1e5_m_per_s": 2.22, "resistivity_times_mean_free_path_1e-16_ohm_m2": 38.0, "lowest_plasma_frequency_eV": 1.29, "highest_plasma_frequency_eV": 2.57, "resistivity_times_mean_free_path_along_best_axis_1e-16_ohm_m2": 20.7, "resistivity_times_mean_free_path_along_worst_axis_1e-16_ohm_m2": 65.2}, "structure": {"cell": {"a": 7.875, "c": 4.385}, "sites": [["Sc", "2c", "1/3", "2/3", 0.25], ["Ti", "6h", -0.0007, 0.2232, 0.25], ["Ga", "6h", 0.4537, 0.3806, 0.25]], "relaxed_in": "r²SCAN", "starting_structure": "a calculated one from the Alexandria database"}, "ground_state": {"method": "r²SCAN", "program": "dft", "energy_above_hull_meV_per_atom": 112, "magnetic_order": "none"}, "notes_on_the_results": {"notes": ["The plasma frequency is 1.29 eV in the ab plane and 2.57 along c, with a root mean square of 1.82. On their own k-mesh, these sums have 0.43 states per eV and atom at the Fermi level.", "The resistivity times λ is 65.2 × 10⁻¹⁶ Ω m² in the ab plane and 20.7 along c, with a harmonic mean of 38.0."]}, "run_times": {"this_property": ["r²SCAN single point with band energies, 26 runs (14 atoms, 225 k-points): from 9 s (bands at 48 k-points) to 2.2 min (bands at 1,587 k-points) on 16 vCPUs, summing to 20 min.", "BoltzTraP2, band interpolation and Boltzmann transport, 5 runs (14 atoms): from 2 s (9 bands, 48 irreducible k-points) to 23 s (10 bands, 1,958 irreducible k-points) on 4 vCPUs (Intel Xeon), summing to 37 s.", "BoltzTraP2, band interpolation and Boltzmann transport, 2 runs (14 atoms, 10 bands): 1.8 min (5,490 irreducible k-points) and 23 min (15,867 irreducible k-points) on 32 vCPUs (AMD EPYC).", "Together these used 18 vCPU-hours."]}}